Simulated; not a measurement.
{"formula": "CdZn4Se5", "space_group": "R3m", "property": "Seebeck coefficient against doping and temperature", "of": {"carriers": "holes"}, "method": {"name": "Boltzmann equation at a constant relaxation time, on r²SCAN's bands with spin–orbit coupling", "program": "The DFT code and BoltzTraP2 26.3.1", "known_error": "In our only tests with gaps over 1 eV in r²SCAN, on three oxides and TiCoSb, whose gaps reach 2.2 eV, it fell short of all 14 measured coefficients, typically by a third. Our checks add no k-points between the lines that a note describes, so a value can occasionally be off by several times what they show, above all where many bands cross near an edge, as in a supercell."}, "notes": ["Each mass is that of one parabolic band with as many holes and the same conductivity or Seebeck coefficient.", "While one sign of carrier conducts, the coefficient depends on how the relaxation time changes with energy, and not on its length. The second set of values has scattering in proportion to the density of states, which in doped crystals missed measurements by more, nearly always falling short, and sometimes had the wrong sign.", "Doping only moves the Fermi level in the static crystal's bands, which is crude at 10²¹ per cm³. Phonon drag and polarons are left out, and whether the crystal can be so doped or so heated isn't calculated.", "The remaining notes are on the crystal's structure and ground state.", "The gap in r²SCAN is typically 20 to 30% too narrow, by our tests."], "caution": "Some of these results are doubtful; see the notes after them.", "values": {"net_doping_per_cm3": [1e+18, 1e+19, 1e+20, 1e+21], "seebeck_coefficient_microvolt_per_K": {"300 K": [437, 241, 79, 33], "600 K": [533, 337, 162, 71], "900 K": [606, 410, 228, 107]}, "seebeck_coefficient_with_scattering_by_density_of_states_microvolt_per_K": {"300 K": [402, 207, 37, 12], "600 K": [479, 282, 100, 27], "900 K": [525, 338, 152, 43]}, "seebeck_coefficient_by_axis_microvolt_per_K": {"a": {"300 K": [437, 241, 78, 31], "600 K": [531, 335, 160, 67], "900 K": [603, 406, 224, 101]}, "c": {"300 K": [484, 312, 217, 82], "600 K": [683, 486, 288, 151], "900 K": [746, 558, 359, 188]}}, "conductivity_over_relaxation_time_1e18_per_ohm_m_s": {"300 K": [0.04, 0.38, 2.7, 18], "600 K": [0.029, 0.28, 2.4, 18], "900 K": [0.024, 0.23, 2.2, 17]}, "conductivity_over_relaxation_time_by_axis_1e18_per_ohm_m_s": {"a": {"300 K": [0.06, 0.57, 4.0, 25], "600 K": [0.043, 0.42, 3.5, 25], "900 K": [0.035, 0.34, 3.1, 24]}, "c": {"300 K": [0.00053, 0.005, 0.069, 2.2], "600 K": [0.00098, 0.01, 0.13, 2.9], "900 K": [0.0016, 0.017, 0.19, 3.6]}}, "undoped_seebeck_coefficient_microvolt_per_K": {"600 K": -843, "900 K": -594}, "undoped_seebeck_coefficient_with_scattering_by_density_of_states_microvolt_per_K": {"600 K": -1078, "900 K": -724}, "undoped_seebeck_coefficient_by_axis_microvolt_per_K": {"a": {"600 K": -717, "900 K": -512}, "c": {"600 K": -1143, "900 K": -781}}, "undoped_conductivity_over_relaxation_time_1e18_per_ohm_m_s": {"600 K": 1.3e-05, "900 K": 0.0015}, "undoped_conductivity_over_relaxation_time_by_axis_1e18_per_ohm_m_s": {"a": {"600 K": 1.4e-05, "900 K": 0.0015}, "c": {"600 K": 1.2e-05, "900 K": 0.0013}}, "undoped_carriers_of_each_sign_per_cm3": {"600 K": 57000000000000.0, "900 K": 7000000000000000.0}, "fermi_level_below_the_valence_band_top_eV": {"300 K": [-0.08, -0.01, 0.08, 0.35], "600 K": [-0.21, -0.09, 0.06, 0.34], "900 K": [-0.37, -0.19, 0.01, 0.32]}, "conductivity_mass_in_electron_masses": {"300 K": [0.7, 0.73, 1.0, 1.6], "600 K": [0.98, 1.0, 1.2, 1.6], "900 K": [1.2, 1.2, 1.3, 1.6]}, "seebeck_mass_in_electron_masses": {"300 K": [0.64, 0.63, 0.59, 1.1], "600 K": [0.68, 0.68, 0.74, 1.2], "900 K": [0.8, 0.81, 0.87, 1.3]}, "highest_power_factor_over_relaxation_time_1e10_W_per_m_K2_s": {"300 K": 2.5, "600 K": 8.9, "900 K": 20}, "doping_at_that_power_factor_per_cm3": {"300 K": 2e+19, "600 K": 1e+21, "900 K": 1e+21}, "seebeck_coefficient_at_that_power_factor_microvolt_per_K": {"300 K": 173, "600 K": 71, "900 K": 107}, "with_a_coefficient_of_at_least_100_microvolt_per_K": {"highest_power_factor_over_relaxation_time_1e10_W_per_m_K2_s": {"600 K": 8.0}, "doping_at_that_power_factor_per_cm3": {"600 K": 4e+20}, "seebeck_coefficient_at_that_power_factor_microvolt_per_K": {"600 K": 100}}, "gap_of_these_bands_eV": 1.28}, "structure": {"cell": {"a": 4.061, "c": 50.14}, "sites": [["Cd", "3a", 0, 0, 0], ["Zn", "3a", 0, 0, 0.1979], ["Zn", "3a", 0, 0, 0.4018], ["Zn", "3a", 0, 0, 0.5958], ["Zn", "3a", 0, 0, 0.7998], ["Se", "3a", 0, 0, 0.0526], ["Se", "3a", 0, 0, 0.2468], ["Se", "3a", 0, 0, 0.4507], ["Se", "3a", 0, 0, 0.6445], ["Se", "3a", 0, 0, 0.8487]], "relaxed_in": "r²SCAN", "starting_structure": "a calculated one from the Alexandria database"}, "ground_state": {"method": "r²SCAN", "program": "dft", "energy_above_hull_meV_per_atom": 17, "magnetic_order": "none"}, "notes_on_the_results": {"notes": ["The bands have a gap of 1.28 eV, against a gap of 1.40 eV without spin–orbit coupling.", "The sums count the calculated bands' states within 1.2 eV of the band edges, with BoltzTraP2's limit on the Fermi function's argument (fd._FD_XMAX) set to 60. For the second set, our script finds the mean squared velocity at each energy in bins of 0.005 meV, on up to eight randomly shifted k-meshes.", "BoltzTraP2 interpolated the bands from 365 k-points that symmetry leaves distinct, and misses further points near the edges by about 1 meV. The crystal's lattice planes lie up to 16.7 Å apart, so each k-point near a band edge was put on a line of 16 across the zone, at right angles to those planes. As a check, the sums were repeated with lines of half as many, and with a Fourier series that is smoother from one line to the next, each time with other random shifts. That changes the given tables of Seebeck coefficients and conductivities by 4% or less, with a coefficient's size taken as at least 86 μV/K and at most 500.", "At 900 K and light doping, the undoped crystal's own electrons and holes shrink the second set's values. Those values then hang on the gap.", "The undoped values hang on the gap, and the coefficient above all on the assumption that electrons and holes have the same relaxation time. At 600 and 900 K they hold only for a perfect crystal, since a real one's defects can outnumber so few carriers. At 300 K so few carriers cross the gap that they aren't given.", "The values without an axis are for grains of all orientations side by side. It can conduct under 5% as well along c as it does at best, so the coefficient there is of little use, and a few carriers of the other sign can set it.", "The highest power factor is sought among the dopings of 10¹⁷ to 10²¹ per cm³ that give the coefficient the carriers' own sign, and leave the Fermi level within 0.5 eV of the gap. At 600 and 900 K it is still rising at one of those limits. At 600 K its coefficient is under 100 μV/K in size, so the carriers' own conduction of heat would leave a poor thermoelectric.", "The remaining notes are on the crystal's structure and ground state.", "Another structure of this formula, one from the Materials Project in space group I-4m2, lies 8 meV per atom below the crystal."]}, "run_times": {"this_property": ["r²SCAN+SOC single point with band energies, 3 runs (10 atoms, 49 k-points): from 17 s (bands at 24 k-points) to 21 s (bands at 36 k-points) on 16 vCPUs (AMD EPYC), summing to 55 s.", "r²SCAN+SOC single point with band energies (10 atoms, 49 k-points, bands at 3 k-points): 28 s on 4 vCPUs (AMD EPYC).", "r²SCAN+SOC single point with band energies, 2 runs (10 atoms, 49 k-points): 7.8 min (bands at 156 k-points) and 11 min (bands at 155 k-points) on 4 vCPUs (Intel Xeon).", "BoltzTraP2, band interpolation and Boltzmann transport, 3 runs (10 atoms, 24 bands): from 46 s (365 irreducible k-points) to 51 s (193 irreducible k-points) on 4 vCPUs (AMD EPYC), summing to 2.5 min.", "Together these used 1.7 vCPU-hours."]}}